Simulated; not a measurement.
{"formula": "TaMn4Ru", "space_group": "F-43m", "property": "a calculation that gave no result", "of": {"calculation": "magnetocrystalline anisotropy", "settings": {"functional": "r2SCAN", "self-consistent": false}}, "method": {"name": "magnetocrystalline anisotropy, for the crystal as relaxed in r²SCAN", "program": "dft"}, "notes": ["The remaining notes are on the crystal's structure and ground state.", "r²SCAN can give a metal moments that are too large, or that the real one lacks, and can choose the wrong order."], "caution": "The crystal's structure or ground state is in some doubt; see the notes after the results.", "structure": {"cell": {"a": 6.846}, "sites": [["Ta", "4a", 0, 0, 0], ["Mn", "16e", 0.6246, 0.6246, 0.6246], ["Ru", "4c", 0.25, 0.25, 0.25]], "relaxed_in": "r²SCAN", "starting_structure": "a calculated one from the Alexandria database"}, "ground_state": {"method": "r²SCAN", "program": "dft", "energy_above_hull_meV_per_atom": 160, "magnetic_order": "ferrimagnetic", "kind_of_order_is_decided_in_this_method": false}, "notes_on_the_results": {"notes": ["The anisotropy is not settled, since the spins' response to spin–orbit coupling comes out unstable. An unstable response may be the method's fault, or the calculated collinear order may be no minimum.", "The remaining notes are on the crystal's structure and ground state.", "The magnetic order is undecided, since the lowest states are too close to rank with confidence.", "In its magnetic order, a distortion strains the crystal by up to 2.7% and shifts atoms by up to 0.02 Å, which is averaged out in the structure that is given."]}, "run_times": {"this_calculation": ["r²SCAN single point with force-theorem magnetic anisotropy, stopped by an error, 3 runs (6 atoms, 8×8×8 k-mesh, spin-polarised): 38 to 66 s each on 16 vCPUs (AMD EPYC), summing to 2.6 min."]}}